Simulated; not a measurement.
{"formula": "VCrB3", "space_group": "Cmcm", "property": "surface energy and work function", "of": {"face": "(0 0 1)", "termination": "VCrB3, with VCrB3 at 1.48 Å beneath it as cut"}, "method": {"name": "r²SCAN on a slab", "program": "dft", "known_error": "In our r²SCAN tests on four faces of Fe and Ni, work functions were 0.25 to 1.0 eV too low, and Fe's mean surface energy matched measurement; other magnets' are untested."}, "notes": ["The slab was started in the crystal's magnetic order, and no other was tried at the face.", "The surface stress is rough: in our test on one face of a metal, it went from 0.8 to 1.9 N/m with the mesh and the thickness.", "The moments are sizes, for each element's outermost atoms, however deep those lie. Each is within a sphere whose radius is about 0.4 of its atom's shortest bond, so a change in that bond at the face changes the value by that alone.", "The slab is bare and stoichiometric. A learned potential (PET-OMat) chose its cut and starting positions, from which r²SCAN relaxed it. A reconstruction may have been missed, and no other thickness was tried.", "The remaining notes are on the crystal's structure and ground state.", "r²SCAN can give a metal moments that are too large, or that the real one lacks, and can choose the wrong order."], "structure": {"cell": {"a": 2.994, "b": 18.133, "c": 2.957}, "sites": [["V", "4c", 0, 0.0716, 0.25], ["Cr", "4c", 0, 0.7964, 0.25], ["B", "4c", 0, 0.3806, 0.25], ["B", "4c", 0, 0.4761, 0.25], ["B", "4c", 0, 0.672, 0.25]], "relaxed_in": "r²SCAN", "starting_structure": "a calculated one, made by putting other elements into a structure from the Materials Project or the Crystallography Open Database and relaxing it with the learned potential PET-OMat", "slab": {"atoms": 80, "thickness_A": 11.8, "surface_cell": {"a": 5.99, "b": 9.19, "gamma": 80.6}}}, "values": {"surface_energy_J_per_m2": 3.53, "work_function_eV": 5.12, "tensile_surface_stress_averaged_over_directions_N_per_m": 3.5, "outer_atoms_move_out_from_slab_middle_A": {"B": 0.01, "Cr": -0.03, "V": -0.1}, "moment_within_spheres_of_topmost_atoms_μB": {"Cr": 2.37}, "their_moment_within_spheres_in_the_crystal_μB": {"Cr": 1.13}}, "ground_state": {"method": "r²SCAN", "program": "dft", "energy_above_hull_meV_per_atom": 0, "magnetic_order": "antiferromagnetic"}, "notes_on_the_results": {"notes": ["The cut breaks 29.5 V–B (2.27 to 2.28 Å), 14.7 Cr–B (2.18 Å), 14.7 Cr–Cr (2.69 to 2.96 Å), 11.1 B–B (1.71 to 1.76 Å), 11.1 V–V (2.96 to 2.99 Å) and 7.4 V–Cr (2.81 Å) bonds per nm², for the two new faces together."]}, "run_times": {"this_property": ["The learned potential PET-OMat, first guess at the structure, which DFT may not use (20 atoms): 15 s on 4 vCPUs (AMD EPYC).", "The learned potential PET-OMat, screening and relaxations of candidate slabs, 4 runs: from 33 s (at most 96 atoms, 1 face) to 2.2 min (at most 96 atoms, 8 faces) on 16 vCPUs (AMD EPYC), summing to 6.7 min.", "r²SCAN relaxation in a fixed cell, 3 runs (spin-polarised, cell with vacuum): from 60 s (40 atoms, 81 k-points, 5 steps) to 3.5 min (60 atoms, 36 k-points, 6 steps) on 16 vCPUs (AMD EPYC), summing to 6.7 min.", "r²SCAN single point, 6 runs (spin-polarised): from 40 s (20 atoms, 1,320 k-points) to 5.4 min (80 atoms, 60 k-points, cell with vacuum) on 16 vCPUs, summing to 15 min.", "Together these used 7.6 vCPU-hours.", "These runs were for 3 cuts of its faces together."]}}